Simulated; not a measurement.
{"formula": "Tl2HfSi2O7", "space_group": "P2_1/m", "property": "spin–orbit splittings at the band edges", "method": {"name": "r²SCAN with spin–orbit coupling", "program": "dft", "known_error": "In our tests on 11 semiconductors with no atom heavier than tellurium, r²SCAN's split-off energies were typically 5% under the measured ones (in Carrier and Wei, arXiv:cond-mat/0403409), while its gaps are usually too narrow, and its spin splittings have had only one test against measurement (Sakano et al., arXiv:1205.3005)."}, "notes": ["The bands, and so the gap, were made self-consistent with spin–orbit coupling, with no atom moved.", "The crystal has an inversion, which with time reversal keeps every level twofold, so no band's spins are split.", "Coordinates of k are in the reciprocal axes of the conventional cell.", "The remaining notes are on the crystal's structure and ground state.", "The gap in r²SCAN is typically 20 to 30% too narrow, by our tests.", "With spin–orbit coupling a gap in r²SCAN is usually too narrow, so it needn't be nearer the real one than the gap without."], "values": {"r²SCAN_gap_without_the_coupling_eV": 4.26, "r²SCAN_gap_with_the_coupling_eV": 3.98, "valence_top_at": "near k = (0.48, 0.46, −0.08)", "conduction_bottom_at": "near k = (0.21, 0, 0.08)", "valence_spin_splitting_meV": 0, "valence_spin_splitting_coefficient_α_eV_Å": 0, "conduction_spin_splitting_meV": 0, "conduction_spin_splitting_coefficient_α_eV_Å": 0}, "structure": {"cell": {"a": 7.258, "b": 5.623, "c": 9.002, "beta": 107.97}, "sites": [["Tl", "2e", 0.1837, 0.25, 0.0399], ["Tl", "2e", 0.2967, 0.25, 0.4647], ["Hf", "2e", 0.7672, 0.25, 0.2394], ["Si", "2e", 0.5672, 0.25, 0.8219], ["Si", "2e", 0.9082, 0.25, 0.6686], ["O", "2e", 0.6963, 0.25, 0.6999], ["O", "2e", 0.714, 0.25, 0.9982], ["O", "2e", 0.8566, 0.25, 0.4807], ["O", "4f", 0.022, 0.0121, 0.7487], ["O", "4f", 0.4355, 0.0123, 0.7806]], "relaxed_in": "r²SCAN", "starting_structure": "a guess, made by putting other elements into another crystal's structure, and relaxing or resizing it with learned potentials"}, "ground_state": {"method": "r²SCAN", "program": "dft", "energy_above_hull_meV_per_atom": 0, "magnetic_order": "none"}, "notes_on_the_results": {"notes": ["Without the coupling, neither edge is a threefold level that lies clear of the other bands, so no split-off energy is given."]}, "run_times": {"this_property": ["r²SCAN+SOC single point with band energies (24 atoms, 24 k-points, with a search for the band edges over many further k-points): 34 s on 16 vCPUs (Intel Xeon)."]}}